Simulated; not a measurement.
{"title": "Co-reactant's ligand exchange, on α-cristobalite SiO₂(101) with 4.9 single silanols per nm²: first SiCl₄ binds at O–H and loses Cl as HCl; and in this step H₂O replaces the grafted group's Cl with OH, releasing HCl", "sort": "co-reactant's ligand exchange", "process": "Steps of this sort occur in a co-reactant's half-cycle of atomic layer deposition. These molecules and this surface are one of many combinations that were calculated for comparison, and need not be a working process.", "equation": "O–SiCl₃* + H₂O → O–SiCl₂(OH)* + HCl", "notation": "A star marks what is bound to the surface. The atoms before a grafted atom count the surface's hydrogens that its ligands have taken, and it may be bonded to more.", "surface": "α-cristobalite SiO₂(101) with 4.9 single silanols per nm², carrying the product of O–H* + SiCl₄ → O–SiCl₃* + HCl. Its Si atom is bonded to one O of the face's own", "molecules": ["SiCl₄, silicon tetrachloride", "H₂O, water", "HCl, hydrogen chloride"], "series": [{"series": "on several surfaces: first SiCl₄ binds at X–H and loses Cl as HCl; and in this step H₂O replaces the grafted group's Cl with OH, releasing HCl", "what_changes": "the surface", "here": "α-cristobalite SiO₂(101) with 4.9 single silanols per nm²"}, {"series": "on α-cristobalite SiO₂(101) with 4.9 single silanols per nm²: first MCl₄ binds at O–H and loses Cl as HCl; and in this step H₂O replaces the grafted group's Cl with OH, releasing HCl", "what_changes": "the central atom M", "here": "Si"}, {"series": "on α-cristobalite SiO₂(101) with 4.9 single silanols per nm²: first SiL₄ binds at O–H and loses L as HL; and in this step H₂O replaces the grafted group's L with OH, releasing HL", "what_changes": "the ligand L", "here": "Cl"}, {"series": "on α-cristobalite SiO₂(101) with 4.9 single silanols per nm²: first a precursor of Si binds at O–H and loses Cl as HCl; and in this step H₂O replaces the grafted group's Cl with OH, releasing HCl", "what_changes": "the rest of the precursor", "here": "SiCl₄"}, {"series": "on α-cristobalite SiO₂(101) with 4.9 single silanols per nm²: first SiCl₄ binds at O–H and loses Cl as HCl; and in this step HY replaces the grafted group's Cl with Y, releasing HCl", "what_changes": "the molecule HY", "here": "H₂O"}, {"series": "on α-cristobalite SiO₂(101) with 4.9 single silanols per nm²: first SiCl₄ binds at O–H and loses Cl as HCl; and in this step H₂O replaces the grafted group's Cl with OH, releasing HCl, with or without a helper, whose own adsorption counts in energies from the gas", "what_changes": "the helping molecule", "here": "none"}, {"series": "on α-cristobalite SiO₂(101) with 4.9 single silanols per nm²: H₂O replaces one Cl of grafted SiCl₄ after another", "what_changes": "the number of ligands already replaced", "here": 0}], "method": {"slab": "The slab was cut from the bulk crystal, with two sheets of tetrahedra. Its lowest layers are held at the bulk's places, and their cut bonds are capped with H. Its top was annealed with the learned potential PET-MAD-S 1.6, and r²SCAN+rVV10 then chose among several forms. The cell has r²SCAN+rVV10's own lattice constants. For this record DFT relaxed all but the 40 held atoms of the slab's 115 (Si₃₃H₁₅O₆₄Cl₃), in a periodic cell of 12.86 by 12.86 Å at 99° (1.63 nm²) that is 25 Å high.", "dft": "Plane-wave PAW DFT in our DFT code, with a cutoff of 540 eV (around which the plane waves fade out), the Γ point alone, Gaussian smearing of 0.01 eV and a dipole correction. Each gas is one molecule in a box, at the same cutoff. Structures were converged on r²SCAN+rVV10's own forces, to 0.03 eV/Å unless a doubt says otherwise, by our optimiser, in which a learned potential only chooses the next point. Each energy is then a single point with a search for lower electronic states, magnetic ones included. The values in HSE06-D3(BJ), rev-vdW-DF2, RPBE and ωB97M-V are such single points on r²SCAN+rVV10's structures, and not those methods' own minima or saddles. RPBE has no dispersion term, so can put a state that dispersion binds, as it does a large adsorbed molecule, far too high.", "search": "Paths were searched with the potential PET-MAD (PET-MAD-S 1.6, learned from r²SCAN without spin), with D3(BJ) added. From 7 choices of reacting atoms it relaxed 204 poses with the bonds half made, tried to climb from 32 of them to saddles, and drove the bonds from 20 other starts, and found 37 paths, repeats included. The choices were of these sorts: at the grafted Si, with the molecule's hydrogen going straight to the Cl; at the grafted Si, with the molecule's proton passed on by an OH bonded to one Si. A second learned potential made 182 further searches for saddles and relaxed 200 poses of the adsorbed gas. 3 of the lowest paths were then tried in DFT. The record gives one that runs downhill from the gas if there is one, and otherwise the lowest, preferring those without side reactions. Each saddle has a negative curvature in DFT, and was followed down on both sides. A lower path, or another reaction altogether, may exist. Any barrier between the gas and the path's start wasn't searched for in DFT.", "clusters": "A value “on a cluster” is the slab's in ωB97M-V, plus the named method's less ωB97M-V's on H7Cl3O3Si2, which is cut from each structure around the reacting atoms, with H on its 4 cut bonds. A gas is its own cluster. Those runs are our DFT code's, all-electron and scalar-relativistic, with the functionals in x2c-TZVPPall with added diffuse functions, and with no counterpoise correction. CCSD(T) is on restricted Hartree–Fock orbitals, with a frozen core and frozen natural orbitals, in x2c-TZVPPall, and MP2 adds the step to x2c-QZVPPall with diffuse functions, without extrapolating. Whatever the cluster leaves out, such as most of a molecule's binding by dispersion, stays the hybrid's. As a test of the cut, the change from r²SCAN+rVV10 to ωB97M-V in the barrier differs by 0.05 eV between cluster and slab, or 7% of that value.", "zero_point_terms": "They are harmonic, from the vibrations of 11 atoms at and around the reacting bonds, with all the others held. Each is for r²SCAN+rVV10's own states, and needn't suit a method whose value is between others.", "warnings": "The optimiser's points go through the program's interface for dynamics, which can warn of a trajectory's energy whenever the search jumps to an unrelated structure. A real change of electronic state at a given structure shows against its single point, and is then listed as a doubt."}, "known_errors": ["This sort of step missed our check against measurements. Against 4 measured apparent activation energies, of silanes with silica's OH and of water with Al–CH₃, with zero-point terms added, r²SCAN+rVV10 was off by 0.27 eV on average (31% of their mean size), and too low in 2. On the same structures the error was 0.26 eV (30%) in HSE06-D3(BJ), 0.28 eV (33%) in rev-vdW-DF2, 0.48 eV (56%) in RPBE. Of 5 differences over 0.3 eV between those cases, r²SCAN+rVV10 had the right sign in 3, and was off by 0.45 eV (55%) on average. One reference was measured in supercritical CO₂, and one is our slope through two measured rates. No barrier of a metal precursor, or on a nitride, was checked. As a rough test of energies, one molecule's ligand exchanges in r²SCAN+rVV10 released this share of a whole cycle's measured heat, which includes the film's condensation: 72% for Al₂O₃.", "In 97 random steps of this kind, searched with one potential, a second search with twice the tries found a path more than 0.1 eV lower, or one with no barrier, in 16, where barriers averaged 0.9 eV. Three slower ones hadn't ended, and neither search can find a mechanism that wasn't among its routes.", "On our structures, mostly of non-metals, VASP's single points repeated 133 of r²SCAN+rVV10's barriers to 0.008 eV on average (1% of their mean size), and 159 reaction energies to 0.012 eV (1%). A finer k-mesh moved such values by under 0.01 eV on average (under 1%), and by 0.17 eV at most.", "Energies are electronic ones, extrapolated to no smearing, with no zero-point, thermal or entropy terms and no spin–orbit coupling. They hold for this slab and coverage, and the slab's size wasn't varied for this case."], "doubts": ["Some of these results are doubtful; see the notes after them."], "reacting_bonds": {"site_and_mechanism": "at the grafted Si, with the molecule's proton passed on by an OH bonded to one Si", "bonds_to_form": ["Si112–O116", "H117–O105", "H109–Cl113"], "bonds_to_break": ["O116–H117", "O105–H109", "Si112–Cl113"]}, "outcome": "One saddle was found on the path.", "values": [{"quantity": "barrier", "definition": "The energy of the saddle less that of the adsorbed complex. The path itself starts 0.42 eV above the latter, and no barrier between those two was calculated.", "eV": {"r²SCAN+rVV10": 0.68, "CCSD(T) on a cluster": 0.92, "HSE06-D3(BJ)": 0.8, "rev-vdW-DF2": 0.75, "RPBE": 1.15, "ωB97M-V": 0.81}, "agreement": "The slab's 4 methods with dispersion span 0.13 eV, or 19% of r²SCAN+rVV10's value.", "zero_point_term_to_add_eV": {"r²SCAN+rVV10": -0.08}}, {"quantity": "saddle's energy from the gas", "definition": "The energy of the saddle less that of the reactants apart. It's negative where the saddle lies below the gas's level.", "eV": {"r²SCAN+rVV10": -0.06, "CCSD(T) on a cluster": 0.24, "HSE06-D3(BJ)": 0.07, "rev-vdW-DF2": 0.06, "RPBE": 0.76, "ωB97M-V": 0.14}, "agreement": "The slab's 4 methods with dispersion disagree on the sign, and span 0.20 eV. RPBE, without dispersion, has the opposite sign to r²SCAN+rVV10. CCSD(T) on a cluster has the opposite sign to r²SCAN+rVV10.", "zero_point_term_to_add_eV": {"r²SCAN+rVV10": 0.03}}, {"quantity": "reverse barrier", "definition": "The energy of the saddle less that of the path's end.", "eV": {"r²SCAN+rVV10": 0.81, "CCSD(T) on a cluster": 1.04, "HSE06-D3(BJ)": 0.87, "rev-vdW-DF2": 0.82, "RPBE": 1.09, "ωB97M-V": 0.92}, "agreement": "The slab's 4 methods with dispersion span 0.11 eV, or 14% of r²SCAN+rVV10's value.", "zero_point_term_to_add_eV": {"r²SCAN+rVV10": -0.01}}, {"quantity": "adsorption energy", "definition": "The energy of the adsorbed complex less that of the reactants apart. It's negative where the gas binds, before it reacts. Only places near the reacting sites were searched.", "eV": {"r²SCAN+rVV10": -0.74, "CCSD(T) on a cluster": -0.68, "HSE06-D3(BJ)": -0.73, "rev-vdW-DF2": -0.69, "RPBE": -0.39, "ωB97M-V": -0.67}, "agreement": "The slab's 4 methods with dispersion agree on the sign, and span 0.07 eV, or 9% of r²SCAN+rVV10's value. RPBE, without dispersion, has the same sign as r²SCAN+rVV10.", "zero_point_term_to_add_eV": {"r²SCAN+rVV10": 0.11}}, {"quantity": "reaction energy", "definition": "The energy of the products apart less that of the reactants apart. It's negative where the step releases energy. The surface after was relaxed from this path's end, and may not be in its lowest form.", "eV": {"r²SCAN+rVV10": -0.35, "CCSD(T) on a cluster": -0.34, "HSE06-D3(BJ)": -0.29, "rev-vdW-DF2": -0.29, "RPBE": -0.23, "ωB97M-V": -0.32}, "agreement": "The slab's 4 methods with dispersion agree on the sign, and span 0.06 eV, or 17% of r²SCAN+rVV10's value. RPBE, without dispersion, has the same sign as r²SCAN+rVV10.", "zero_point_term_to_add_eV": {"r²SCAN+rVV10": -0.03}}, {"quantity": "reaction energy to the lowest product found", "definition": "The same equation's energy, to the lowest product of a separate search over sites and conformers, which a learned potential proposed and DFT relaxed. No path to that product was calculated. This case's series take this value. Its route or site, before it relaxed: at the grafted Si, with the molecule's proton passed on by an OH bonded to one Si. In it O104 is bonded to H117 and Si81; Si112 is bonded to O98, O116, Cl113 and Cl115; O116 is bonded to H118 and Si112; H117 is bonded to O104.", "eV": {"r²SCAN+rVV10": -0.49, "HSE06-D3(BJ)": -0.39, "rev-vdW-DF2": -0.42, "RPBE": -0.33, "ωB97M-V": -0.46}, "agreement": "The slab's 4 methods with dispersion agree on the sign, and span 0.10 eV, or 20% of r²SCAN+rVV10's value. RPBE, without dispersion, has the same sign as r²SCAN+rVV10."}, {"quantity": "reaction energy before anything leaves", "definition": "The energy of the path's end less that of the reactants apart.", "eV": {"r²SCAN+rVV10": -0.87, "CCSD(T) on a cluster": -0.8, "HSE06-D3(BJ)": -0.81, "rev-vdW-DF2": -0.76, "RPBE": -0.34, "ωB97M-V": -0.78}, "agreement": "The slab's 4 methods with dispersion agree on the sign, and span 0.11 eV, or 13% of r²SCAN+rVV10's value. RPBE, without dispersion, has the same sign as r²SCAN+rVV10.", "zero_point_term_to_add_eV": {"r²SCAN+rVV10": 0.04}}, {"quantity": "desorption energy of what leaves", "definition": "The energy of the products apart less that of the path's end. It includes the surface's relaxation afterwards, and no barrier to it was searched for.", "eV": {"r²SCAN+rVV10": 0.52, "CCSD(T) on a cluster": 0.45, "HSE06-D3(BJ)": 0.52, "rev-vdW-DF2": 0.47, "RPBE": 0.11, "ωB97M-V": 0.46}, "agreement": "The slab's 4 methods with dispersion agree on the sign, and span 0.06 eV, or 12% of r²SCAN+rVV10's value. RPBE, without dispersion, has the same sign as r²SCAN+rVV10.", "zero_point_term_to_add_eV": {"r²SCAN+rVV10": -0.06}}], "rate_constants": {"about": "log₁₀ of rates in s⁻¹ over one saddle at one site, by harmonic transition-state theory. Each takes its method's energies, and r²SCAN+rVV10's quantum vibrations of the atoms that the zero-point terms cover, with those under 50 cm⁻¹ raised to that. The spread is that of the methods with dispersion. It isn't the whole error, since tunnelling, other paths, anharmonic motion and the other atoms' entropy are left out. None is given where a barrier is too low for the theory, or from a molecule that the method binds by under 3kT. They haven't been checked against measurements, and aren't rates of growth or etching.", "tables": [{"of": "From the gas over the saddle. It's for a free site and an ideal gas at 1 Torr, and holds while adsorbed molecules mostly desorb again. None is given where they would mostly fill the site.", "rates": [{"celsius": 100, "log10_per_second": {"r²SCAN+rVV10": 1.7, "CCSD(T) on a cluster": -2.4, "HSE06-D3(BJ)": 0.0, "rev-vdW-DF2": 0.1, "RPBE": -9.4, "ωB97M-V": -1.0}, "spread_in_decades": 4.1}, {"celsius": 200, "log10_per_second": {"r²SCAN+rVV10": 1.4, "CCSD(T) on a cluster": -1.8, "HSE06-D3(BJ)": 0.0, "rev-vdW-DF2": 0.1, "RPBE": -7.3, "ωB97M-V": -0.8}, "spread_in_decades": 3.2}, {"celsius": 300, "log10_per_second": {"r²SCAN+rVV10": 1.2, "CCSD(T) on a cluster": -1.5, "HSE06-D3(BJ)": 0.1, "rev-vdW-DF2": 0.1, "RPBE": -6.0, "ωB97M-V": -0.6}, "spread_in_decades": 2.7}, {"celsius": 400, "log10_per_second": {"r²SCAN+rVV10": 1.0, "CCSD(T) on a cluster": -1.2, "HSE06-D3(BJ)": 0.1, "rev-vdW-DF2": 0.2, "RPBE": -5.1, "ωB97M-V": -0.5}, "spread_in_decades": 2.2}]}, {"of": "From the adsorbed complex over the saddle. The molecule can desorb instead, so this doesn't rank gases by how readily they react.", "rates": [{"celsius": 100, "log10_per_second": {"r²SCAN+rVV10": 3.4, "CCSD(T) on a cluster": 0.2, "HSE06-D3(BJ)": 1.8, "rev-vdW-DF2": 2.5, "RPBE": -2.9, "ωB97M-V": 1.6}, "spread_in_decades": 3.2}, {"celsius": 200, "log10_per_second": {"r²SCAN+rVV10": 5.0, "CCSD(T) on a cluster": 2.5, "HSE06-D3(BJ)": 3.7, "rev-vdW-DF2": 4.2, "RPBE": 0.0, "ωB97M-V": 3.5}, "spread_in_decades": 2.5}, {"celsius": 300, "log10_per_second": {"r²SCAN+rVV10": 6.0, "CCSD(T) on a cluster": 3.9, "HSE06-D3(BJ)": 5.0, "rev-vdW-DF2": 5.4, "RPBE": 1.9, "ωB97M-V": 4.8}, "spread_in_decades": 2.1}, {"celsius": 400, "log10_per_second": {"r²SCAN+rVV10": 6.7, "CCSD(T) on a cluster": 4.9, "HSE06-D3(BJ)": 5.8, "rev-vdW-DF2": 6.2, "RPBE": 3.2, "ωB97M-V": 5.7}, "spread_in_decades": 1.8}]}, {"of": "Backwards from the path's end over the saddle. The molecule can desorb instead, so this doesn't rank gases by how readily they react.", "rates": [{"celsius": 100, "log10_per_second": {"r²SCAN+rVV10": 0.6, "CCSD(T) on a cluster": -2.4, "HSE06-D3(BJ)": -0.3, "rev-vdW-DF2": 0.5, "RPBE": null, "ωB97M-V": -0.9}, "spread_in_decades": 3.0}, {"celsius": 200, "log10_per_second": {"r²SCAN+rVV10": 2.8, "CCSD(T) on a cluster": 0.4, "HSE06-D3(BJ)": 2.1, "rev-vdW-DF2": 2.7, "RPBE": null, "ωB97M-V": 1.6}, "spread_in_decades": 2.4}, {"celsius": 300, "log10_per_second": {"r²SCAN+rVV10": 4.3, "CCSD(T) on a cluster": 2.3, "HSE06-D3(BJ)": 3.7, "rev-vdW-DF2": 4.2, "RPBE": null, "ωB97M-V": 3.3}, "spread_in_decades": 2.0}, {"celsius": 400, "log10_per_second": {"r²SCAN+rVV10": 5.3, "CCSD(T) on a cluster": 3.6, "HSE06-D3(BJ)": 4.8, "rev-vdW-DF2": 5.2, "RPBE": null, "ωB97M-V": 4.4}, "spread_in_decades": 1.7}]}]}, "states": {"about": "All of these are r²SCAN+rVV10's, unless a key names another method. An atom's number is its place in the cell, and a bonded neighbour is any atom within about 1.3 times the sum of the covalent radii, which at a saddle can be a mere contact. Energies count from the surface before the step, with any arriving gas far away. An imaginary wavenumber is from DFT's curvature along a direction that the optimiser's model gave, so its size is a lower limit. Stiff vibrations are the harmonic ones above 1300 cm⁻¹, of the atoms around the reacting bonds alone. A slab's gap and edges are those of the whole thin slab at its k-points, surface states and underside included, so they aren't the material's own. Where a molecule has no bound empty level, its LUMO is a state of its box. The dipole is the whole cell's, and is positive where its positive end is on top.", "in_order": [{"state": "the surface before the step", "is": "a minimum", "lengths_Å": {"H109–Cl113": 2.47, "O105–H109": 0.96, "Si112–Cl113": 2.03}, "stiff_vibrations_per_cm": [3784], "bonded_neighbours_Å": {"O105": "H109 0.96, Si82 1.62", "H109": "O105 0.96", "Si112": "O98 1.60, Cl114 2.02, Cl115 2.02, Cl113 2.03", "Cl113": "Si112 2.03"}, "bader_charges_e": {"O105": -1.46, "H109": 0.62, "Si112": 3.13, "Cl113": -0.76}, "gap_eV": {"r²SCAN+rVV10": 6.63, "HSE06-D3(BJ)": 7.7}, "band_edges_from_the_vacuum_eV": {"r²SCAN+rVV10": {"highest_filled": -8.24, "lowest_empty": -1.61}, "HSE06-D3(BJ)": {"highest_filled": -9.14, "lowest_empty": -1.44}}, "dipole_e_Å": -0.11}, {"state": "the arriving gas", "is": "a molecule of H₂O", "lengths_Å": {"O116–H117": 0.96}, "stiff_vibrations_per_cm": [1642, 3811, 3913], "bonded_neighbours_Å": {"O116": "H117 0.96, H118 0.96", "H117": "O116 0.96"}, "bader_charges_e": {"O116": -1.13, "H117": 0.57}, "homo_lumo_gap_eV": {"r²SCAN+rVV10": 7.22, "HSE06-D3(BJ)": 7.97}}, {"state": "the adsorbed complex", "is": "a minimum off the path, the lowest that was found with the gas whole, which may lie at another site", "energy_eV": -0.74, "lengths_Å": {"O116–H117": 0.98, "H117–O105": 1.75, "O116–H103": 1.78}, "stiff_vibrations_per_cm": [1665, 3433, 3767, 3855], "bonded_neighbours_Å": {"H103": "O100 0.97", "O105": "H109 0.96, Si82 1.64", "O116": "H118 0.96, H117 0.98", "H117": "O116 0.98"}, "bader_charges_e": {"H103": 0.65, "O105": -1.45, "O116": -1.21, "H117": 0.65, "sum over the atoms from the gas": 0.03}, "gap_eV": {"r²SCAN+rVV10": 6.49, "HSE06-D3(BJ)": 7.51}, "dipole_e_Å": 0.21}, {"state": "the path's start", "is": "a minimum", "energy_eV": -0.32, "lengths_Å": {"Si112–O116": 1.96, "H117–O105": 1.63, "H109–Cl113": 2.86, "O116–H117": 1.0, "O105–H109": 0.96, "Si112–Cl113": 2.1}}, {"state": "the saddle", "is": "a saddle", "energy_eV": -0.06, "lengths_Å": {"Si112–O116": 1.71, "H117–O105": 1.24, "H109–Cl113": 1.88, "O116–H117": 1.16, "O105–H109": 1.02, "Si112–Cl113": 2.7}, "angles_deg": {"H117–O116–Si112": 124, "Cl113–Si112–O116": 79, "O116–H117–O105": 173, "H109–O105–H117": 92, "O105–H109–Cl113": 147, "Si112–Cl113–H109": 93}, "imaginary_wavenumber_per_cm": 183, "stiff_vibrations_per_cm": [1746, 2743, 3455], "bonded_neighbours_Å": {"O105": "H109 1.02, H117 1.24, Si82 1.65", "H109": "O105 1.02", "Si112": "O98 1.61, O116 1.71, Cl114 2.03, Cl115 2.08, Cl113 2.70", "Cl113": "Si112 2.70", "O116": "H118 0.98, H117 1.16, Si112 1.71", "H117": "O116 1.16, O105 1.24"}, "bader_charges_e": {"O105": -1.44, "H109": 0.63, "Si112": 3.17, "Cl113": -0.7, "O116": -1.43, "H117": 0.67}, "gap_eV": {"r²SCAN+rVV10": 5.39, "HSE06-D3(BJ)": 6.18}, "dipole_e_Å": -0.33}, {"state": "the path's end", "is": "a minimum", "energy_eV": -0.87, "lengths_Å": {"Si112–O116": 1.62, "H117–O105": 0.98, "H109–Cl113": 1.32, "O116–H117": 1.71, "O105–H109": 1.75, "Si112–Cl113": 4.76}, "stiff_vibrations_per_cm": [2441, 3396, 3520], "bonded_neighbours_Å": {"O105": "H117 0.98, Si82 1.62", "H109": "Cl113 1.32", "Si112": "O98 1.61, O116 1.62, Cl114 2.02, Cl115 2.03", "Cl113": "H109 1.32", "O116": "H118 0.98, Si112 1.62", "H117": "O105 0.98"}, "bader_charges_e": {"O105": -1.48, "H109": 0.4, "Si112": 3.22, "Cl113": -0.42, "O116": -1.48, "H117": 0.66}, "gap_eV": {"r²SCAN+rVV10": 6.29, "HSE06-D3(BJ)": 7.14}, "dipole_e_Å": -0.16}, {"state": "the surface after the step", "is": "a minimum", "lengths_Å": {"Si112–O116": 1.62, "H117–O105": 0.97, "O116–H117": 1.77}, "stiff_vibrations_per_cm": [3527, 3596], "bonded_neighbours_Å": {"O105": "H117 0.97, Si82 1.60", "Si112": "O98 1.61, O116 1.62, Cl115 2.03, Cl114 2.03", "O116": "H118 0.98, Si112 1.62", "H117": "O105 0.97"}, "bader_charges_e": {"O105": -1.49, "Si112": 3.22, "O116": -1.48, "H117": 0.65}, "gap_eV": {"r²SCAN+rVV10": 6.51, "HSE06-D3(BJ)": 7.56}, "band_edges_from_the_vacuum_eV": {"r²SCAN+rVV10": {"highest_filled": -8.07, "lowest_empty": -1.57}, "HSE06-D3(BJ)": {"highest_filled": -8.98, "lowest_empty": -1.43}}, "dipole_e_Å": -0.06}, {"state": "the leaving gas", "is": "a molecule of HCl", "lengths_Å": {"H109–Cl113": 1.28}, "stiff_vibrations_per_cm": [2971], "bonded_neighbours_Å": {"H109": "Cl113 1.28", "Cl113": "H109 1.28"}, "bader_charges_e": {"H109": 0.29, "Cl113": -0.29}, "homo_lumo_gap_eV": {"r²SCAN+rVV10": 7.77, "HSE06-D3(BJ)": 8.29}}]}, "structures": {"about": "Positions in Å of the reacting groups and the atoms that hold them, with the vacuum along +z. The slab is periodic in its plane, so two bonded atoms may be printed a cell apart. The minima and saddles are r²SCAN+rVV10's.", "the path's start": "Si82 3.48 2.76 12.77; O98 3.28 -1.41 13.72; O105 3.31 2.16 14.29; H109 4.12 2.14 14.83; Si112 3.15 -1.52 15.33; Cl113 4.49 -0.25 16.34; Cl114 4.39 -3.25 15.59; Cl115 1.47 -2.40 16.14; O116 2.04 0.10 15.29; H117 2.46 0.89 14.87; H118 1.14 0.02 14.92", "the saddle": "Si82 3.47 2.82 12.78; O98 3.35 -1.58 13.94; O105 3.31 2.26 14.33; H109 4.14 1.84 14.75; Si112 2.66 -1.12 15.32; Cl113 4.87 0.37 15.67; Cl114 3.35 -1.93 17.05; Cl115 0.79 -2.05 15.28; O116 2.01 0.46 15.22; H117 2.58 1.36 14.75; H118 1.07 0.52 14.96", "the path's end": "Si82 3.50 2.74 12.83; O98 3.27 -1.50 13.81; O105 3.49 2.20 14.36; H109 5.07 1.92 15.07; Si112 2.53 -1.21 15.21; Cl113 6.28 1.71 15.56; Cl114 3.93 -1.21 16.66; Cl115 1.13 -2.64 15.56; O116 1.86 0.26 15.23; H117 2.85 1.53 14.68; H118 1.00 0.48 14.82"}, "notes_on_the_results": {"doubts": ["The path's start lies 0.42 eV above the adsorbed complex. No path up to it was converged, so a higher saddle may lie there. Or a much easier way may start from that complex."]}, "run_times": ["search for the lowest product with the learned potential PET-MAD and D3(BJ), 2 runs (117 to 118 atoms): 307 to 346 s each on 16 vCPUs (Intel Xeon).", "first guesses at the step's saddles with the learned potential PET-MAD and D3(BJ), 2 runs (117 to 118 atoms): 375 to 483 s each on 16 vCPUs (AMD EPYC).", "relaxations with a learned potential, and not DFT, 3 runs (115 to 118 atoms): 26 to 34 s each on one shared H100.", "checks of the proposed structures with the learned potential PET-MAD and D3(BJ), 3 runs (117 to 118 atoms): 29 to 1,567 s each on 8 vCPUs (AMD EPYC, Intel Xeon).", "r²SCAN+rVV10 relaxation in our DFT code, with the learned potential PET-MAD choosing the steps, 15 runs (112 to 118 atoms): 25 to 60 s each on 16 vCPUs (AMD EPYC, Intel Xeon).", "r²SCAN+rVV10 single point in our DFT code, with a search for lower electronic states, 18 runs (112 to 118 atoms): 40 to 138 s each on 16 vCPUs (AMD EPYC, Intel Xeon).", "r²SCAN+rVV10 relaxation of a molecule in our DFT code, with the learned potential PET-MAD choosing the steps, 3 runs (2 to 5 atoms): 12 to 18 s each on 8 vCPUs (AMD EPYC).", "r²SCAN+rVV10 single point of a molecule in our DFT code, with a search for lower electronic states, 3 runs (2 to 5 atoms): 15 to 19 s each on 8 vCPUs (AMD EPYC).", "search for the step's paths with the learned potential PET-MAD and D3(BJ) (118 atoms): 2,557 s on 16 vCPUs (Intel Xeon).", "searches for saddles and their ends with a learned potential, and not DFT, 3 runs (118 atoms): 36 to 335 s each on one shared H100.", "turning groups about their bonds, with no energies: 2 s on 4 vCPUs (AMD EPYC).", "r²SCAN+rVV10 search for saddles and their ends in our DFT code, with the learned potential PET-MAD choosing the steps, 2 runs (118 atoms): 657 to 774 s each on 16 vCPUs (AMD EPYC, Intel Xeon).", "rev-vdW-DF2 single point in our DFT code, with a search for lower electronic states, 2 runs (115 to 116 atoms): 53 to 55 s each on 16 vCPUs (Intel Xeon).", "RPBE single point in our DFT code, with a search for lower electronic states, 2 runs (115 to 116 atoms): 27 to 28 s each on 16 vCPUs (AMD EPYC).", "HSE06-D3(BJ) single point in our DFT code, with a search for lower electronic states, 2 runs (115 to 116 atoms): 15 to 18 s each on one H200.", "ωB97M-V single point in our DFT code, with a search for lower electronic states, 2 runs (115 to 116 atoms): 23 to 28 s each on one H200.", "rev-vdW-DF2 single point of a molecule in our DFT code, with a search for lower electronic states, 2 runs (2 to 3 atoms): 11 to 14 s each on 8 vCPUs (AMD EPYC).", "RPBE single point of a molecule in our DFT code, with a search for lower electronic states, 2 runs (2 to 3 atoms): 6 to 8 s each on 8 vCPUs (AMD EPYC).", "HSE06-D3(BJ) single point of a molecule in our DFT code, with a search for lower electronic states, 2 runs (2 to 3 atoms): 12 to 16 s each on 8 vCPUs (AMD EPYC).", "ωB97M-V single point of a molecule in our DFT code, with a search for lower electronic states, 2 runs (2 to 3 atoms): 34 to 49 s each on 8 vCPUs (AMD EPYC).", "rev-vdW-DF2 single points on 4 structures in our DFT code, with a search for lower electronic states (118 atoms): 261 s on 16 vCPUs (Intel Xeon).", "RPBE single points on 4 structures in our DFT code, with a search for lower electronic states (118 atoms): 92 s on 16 vCPUs (AMD EPYC).", "HSE06-D3(BJ) single points on 4 structures in our DFT code, with a search for lower electronic states (118 atoms): 51 s on one H200.", "ωB97M-V single points on 4 structures in our DFT code, with a search for lower electronic states (118 atoms): 99 s on one H200.", "r²SCAN+rVV10 force constants by finite differences in our DFT code, 5 runs (115 to 118 atoms): 372 to 583 s each on 16 vCPUs (AMD EPYC).", "r²SCAN+rVV10 force constants by finite differences in our DFT code, 2 runs (2 to 3 atoms): 28 to 35 s each on 8 vCPUs (AMD EPYC).", "single points of a molecule or a capped cluster in HSE06-D3(BJ), ωB97M-V, r²SCAN+rVV10, in a triple-zeta basis, in our DFT code, 7 runs (2 to 15 atoms): 4 to 15 s each on 8 vCPUs (AMD EPYC).", "CCSD(T) of a molecule or a capped cluster in a triple-zeta basis, with MP2 in a quadruple-zeta one, in our DFT code, 5 runs (12 to 15 atoms): 26 to 74 s each on 16 vCPUs (AMD EPYC, Intel Xeon).", "CCSD(T) of a molecule or a capped cluster in a triple-zeta basis, with MP2 in a quadruple-zeta one, in our DFT code, 2 runs (2 to 3 atoms): 4 to 5 s each on 8 vCPUs (AMD EPYC)."]}